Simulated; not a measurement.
{"formula": "FeSO4·H2O", "space_group": "C2/c", "property": "the elastic constants, and the bulk, shear and Young's moduli", "method": {"name": "small strains, starting from the crystal as relaxed in RPBE", "program": "our DFT code", "run_in": "RPBE", "as_run": ["Our DFT code strained the relaxed crystal, in RPBE."], "by_quantity": ["bulk modulus: RPBE, Hill's mean"], "in_general": "The cell is strained slightly along each independent direction, its atoms are relaxed, and the elastic constants are read from the stresses, in the ground state's own method and magnetic order. The moduli are Hill's means for a dense polycrystal at 0 K. They say how a perfect crystal gives at first, and nothing of when it yields or breaks. Our DFT code, VASP or ABINIT gives the forces and stresses, and our own scripts fit the constants to them. Outside our DFT code they also relax the atoms, and they correct VASP's stress for its cutoff."}, "notes": ["Our DFT code strained the relaxed crystal, in RPBE."], "values": {"bulk_modulus_in_GPa": 38, "shear_modulus_in_GPa": 21, "Young's_modulus_in_GPa": 53}, "structure": {"cell": {"a": 7.107, "b": 7.964, "c": 7.941, "beta": 114.38}, "sites": [["Fe", "4c", 0.25, 0.25, 0], ["H", "8f", 0.0865, 0.0362, 0.7106], ["S", "4e", 0, 0.4206, 0.25], ["O", "4e", 0, 0.8904, 0.25], ["O", "8f", 0.0253, 0.3141, 0.1069], ["O", "8f", 0.1896, 0.4679, 0.839]], "relaxed_in": "RPBE", "starting_structure": "a measured one from the Crystallography Open Database"}, "notes_on_the_results": {"notes": ["Elastic constants in GPa (atoms relaxed under strains of about 1%, x along a and y in the plane of a and b): C₁₁ = 79.9, C₁₂ = 43.0, C₁₃ = 18.2, C₂₂ = 61.4, C₂₃ = 18.8, C₃₃ = 54.6, C₄₄ = 19.1, C₅₅ = 24.1, C₆₆ = 28.3, C₁₅ = −11.5, C₂₅ = −4.4, C₃₅ = −3.6, C₄₆ = 0.8.", "A polycrystal, by Hill's mean: bulk modulus 37.5 GPa, shear modulus 20.9 GPa, Young's modulus 52.9 GPa, Poisson's ratio 0.27."]}, "run_times": {"this_calculation": ["Our DFT code, RPBE relaxation in a fixed cell for the elastic constants, 9 runs (36 atoms, 150 k-points, spin-polarised): from 39 s (5 steps) to 4.2 min (8 steps) on 16 vCPUs, summing to 15 min.", "Our DFT code, RPBE single point for the elastic constants (36 atoms, 150 k-points, spin-polarised): 39 s on 16 vCPUs (AMD EPYC).", "Together these used 4.3 vCPU-hours."]}}